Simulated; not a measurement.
{"property": "capture of carriers at a defect's level", "host": "wurtzite AlN", "formula": "AlN", "space_group": "P6_3mc", "defect": "Ru on a site of Al", "symbol": "Ru_Al", "level": "(-1/-2)", "series": ["Capture at the levels of Ru_Al in wurtzite AlN", "Capture at the (-1/-2) level of Ru_Al in wurtzite AlN, alone and with a neighbouring defect", "Capture at the (-1/-2) level of defects on a site of Al in wurtzite AlN", "Capture at the (-1/-2) level of Ru on a cation's site, in several hosts"], "method": "Every value is calculated by DFT, and not measured, in our plane-wave PAW DFT code. Each is under its method's name: the screened hybrid HSE06; DD-r²SCAN, which is r²SCAN with a share of 1/ε∞ = 0.236 of unscreened exact exchange; the middle-range hybrid HISS; or plain r²SCAN, whose gap is too narrow. The cell has 160 sites, on r²SCAN's lattice, with one mean-value k-point and smooth cutoffs centred on 480 eV (HSE06 and HISS) and 510 eV (DD-r²SCAN and r²SCAN). Each charge's start came from a search of many sites, shapes and spins in r²SCAN and HSE06. HSE06 relaxed those starts. To find two states that a downhill path joins, one charge's structure is then given the other charge and relaxed. Each method relaxed both states at those spins, and followed each along the line through the minima, with closed shells kept unpolarised. Lower electronic states were searched for at both minima's structures, and not at the other points. The points take a looser SCF tolerance than the default, which moved a test's energy by under 0.2 meV. Where the carrier leaves its orbital on the defect, the difference of the two curves is extended as a straight line. Levels have Kumagai and Oba's correction (Phys. Rev. B 89, 195205), and count from that method's own band edges. The ions beyond the cell are added, as a second vibration that a point charge displaces, to the relaxation energies, Huang–Rhys factors, light, barriers and cross-sections. Cross-sections follow Alkauskas, Yan and Van de Walle (Phys. Rev. B 90, 075202), on each method's anharmonic curves. All take HSE06's electron–phonon coupling with the bands within 26 meV of the edge, uncorrected for the cell's charge, and a point charge's Sommerfeld factor at HSE06's harmonic mean mass. That analysis is by our own code. There is no spin–orbit coupling, dispersion term, vibrational entropy or narrowing of the gap by vibrations.", "lab_check": {"result": "This kind missed most of the marks that were set before it was compared with measurements. Only its levels passed. The figures are HSE06's, mostly for Si, Ge and GaN, and no gate oxide or silicon nitride was checked.", "levels": "Passed in HSE06 and DD-r²SCAN, and missed in the other two. 55 of 57 were found, and missed by 0.13 eV on average (10% of the gap), and by up to 0.67. DD-r²SCAN's missed by 0.13, HISS's by 0.18 and r²SCAN's by 0.28. Differences within a host missed by 0.14 eV, which is 90% of their mean size, though those over 0.2 eV had the right sign in 93% of pairs. The only three in oxides (Ga₂O₃ and ZnO) were all about 0.4 eV too shallow (34 to 71% of their depth). HSE06's gaps of GaN and AlN are 8% too narrow, and the other hybrids' 5 to 16% too wide. Oxides' gaps may be further off.", "relaxation_energies": "Missed. 20 were too large by 0.17 eV on average (53% of the measured mean), as an offset and not a factor, and the other hybrids' were larger still. In GaN about 0.07 eV of that comes from how the measured ones are defined. Changes within a host were good to 28%, and those over 0.1 eV had the right sign in 96% of pairs. Ten phonon energies were 37% too low, largely as they leave out the ions beyond the cell.", "light": "Missed. All 16 energies were too low, by 0.45 eV on average (17%; DD-r²SCAN's missed by 12% and HISS's by 11%) and by up to 1.3 in ZnO, though changes over 0.2 eV within a host all had the right sign. Ten widths in GaN were within 11% on average, but their order was unreliable.", "cross_sections": "Missed badly. 30 of 44 got a value. The 16 that release under three times their relaxation energy were off by a median factor of 10, and by up to 10⁵. The other 14 were off by a median factor of about 6,000, and by up to 10¹⁰ or more, nearly all too low, as were all 7 at attractive centres.", "barriers": "Missed. The cross-sections' own had a value for only 11, which missed by 0.02 eV on average, or as much as their size. Of the 16 classical barriers on the curves, 8 were under 0.1 eV, and the rest were 0.12 to 2.3 eV. So a high barrier or a small cross-section here doesn't show that the real capture is slow."}, "known_error": "A random sample, of 69 levels of 25 defects, was repeated in HSE06 in a cell about twice as large, at one k-point. In gaps over 2 eV the levels moved by 0.3% of the gap on average, the relaxation energies by 1.5% of their mean and the barriers by 5% of theirs. In narrower gaps those were 1.3%, 7% and 27%, the last mostly in a few cases. Cross-sections typically moved under twofold, but at worst by over 10⁵ (in Ge). By the later, fuller set of those repeats, about one in nine distances between the minima, and one in seven Huang–Rhys factors, moved by 10% or more. Searching 26 crossings in all coordinates changed their barriers by about 20% of their mean, and lowered 5 by over 0.1 eV. In a small cell, VASP's HSE06 repeated 172 sums of the two relaxation energies to 0.3% of their mean in the wider gaps, and to 0.5% in the narrower. In one more it ended in another electronic state, and was 55% higher. A barrier that rests on an extended curve is rough. Searching 47 defects again, with three times the random moves, found a state that was over 0.1 eV lower at 5 of their 154 stable charges (3%), all in oxides.", "definitions": "Q is the mass-weighted distance along the straight line from the higher charge's minimum (x = 0) to the lower's (x = 1). A charge's relaxation energy is its energy at the other's structure above its own minimum. Its phonon energy is from the cell's curvature along Q about that minimum, and its Huang–Rhys factor counts the phonons in its relaxation. A barrier on the curves is the least classical energy at which the two states meet, with the carrier at its band's edge. Tunnelling or a crossing off the line can make a real activation energy far lower, and a repulsive centre's field adds to it. Marcus's is (released − λ)²/4λ, for the mean relaxation energy λ, where the two are within twofold. A capture is inverted if it releases more than the final charge's relaxation energy. Light's energies are vertical ones, between the level and that band's edge. They're given where they lie in the gap and both charges keep the carrier on the defect, and don't show that it glows. A width is at half height, for a Gaussian. It takes one vibration along the line for all those in the cell, and so is narrower than they would give wherever soft and stiff ones both take part. A cross-section is for direct capture by many phonons alone, into one final structure, and is the coefficient over √(3kT/m), with the density-of-states mass. It leaves out capture through excited or hydrogen-like states, other vibrations, Auger capture and light, so a real one can be far larger. The carrier is taken to be in its band, though many oxides trap holes by themselves. A host's atom between the sites, with an empty site beside it, has sometimes just swung aside by about 1 Å, with its bonds whole. A small v is a vacancy.", "notes_with_values_in_HSE06_unless_they_name_another_method": ["Some of these results are doubtful; see the notes after them."], "band_gap_eV": {"HSE06": 5.59, "DD-r²SCAN": 6.65, "HISS": 6.62, "r²SCAN": 4.91}, "level_above_valence_band_eV": {"HSE06": 4.28, "DD-r²SCAN": 4.66, "HISS": 4.74, "r²SCAN": 3.71}, "distance_between_the_minima_u½Å": {"HSE06": 5.31, "DD-r²SCAN": 4.84, "HISS": 4.59, "r²SCAN": 5.6}, "longest_move_of_an_atom_Å": {"HSE06": 0.48, "DD-r²SCAN": 0.46, "HISS": 0.44, "r²SCAN": 0.5}, "part_of_each_relaxation_energy_from_ions_beyond_the_cell_eV": 0.2, "states": [{"charge": -1, "net_spin_μB": 2, "structure_in_HSE06": "One Ru lies on a 4-fold site of Al, with 4 N at 2.11 to 2.13 Å.", "relaxation_energy_eV": {"HSE06": 1.05, "DD-r²SCAN": 1.02, "HISS": 1.08, "r²SCAN": 0.97}, "phonon_energy_meV": {"HSE06": 17, "DD-r²SCAN": 19, "HISS": 20, "r²SCAN": 17}, "Huang_Rhys_factor": {"HSE06": 50.0, "DD-r²SCAN": 45.0, "HISS": 46.0, "r²SCAN": 48.0}}, {"charge": -2, "net_spin_μB": 3, "structure_in_HSE06": "One Ru lies on a 4-fold site of Al, with 4 N at 2.16 to 2.21 Å.", "relaxation_energy_eV": {"HSE06": 1.08, "DD-r²SCAN": 1.09, "HISS": 1.12, "r²SCAN": 1.03}, "phonon_energy_meV": {"HSE06": 19, "DD-r²SCAN": 20, "HISS": 20, "r²SCAN": 18}, "Huang_Rhys_factor": {"HSE06": 49.0, "DD-r²SCAN": 47.0, "HISS": 47.0, "r²SCAN": 47.0}}], "electron_capture": {"reaction": "Ru_Al(-1) + e⁻ → Ru_Al(-2)", "centre": "repulsive", "energy_released_eV": {"HSE06": 1.32, "DD-r²SCAN": 1.99, "HISS": 1.88, "r²SCAN": 1.19}, "barrier_on_the_curves_eV": {"HSE06": 0.02, "r²SCAN": 0.01}, "Marcus's_barrier_eV": {"HSE06": 0.02, "DD-r²SCAN": 0.2, "HISS": 0.14, "r²SCAN": 0.01}, "emitted_light_eV": {"HSE06": 0.24, "DD-r²SCAN": 0.89, "HISS": 0.76, "r²SCAN": 0.16}, "its_width_at_0_K_eV": {"DD-r²SCAN": 0.45, "HISS": 0.46}, "absorbed_light_that_frees_the_carrier_eV": {"HSE06": 2.36, "DD-r²SCAN": 3.01, "HISS": 2.96, "r²SCAN": 2.16}, "no_cross_section": "No usable electron–phonon coupling was obtained."}, "hole_capture": {"reaction": "Ru_Al(-2) + h⁺ → Ru_Al(-1)", "centre": "attractive", "energy_released_eV": {"HSE06": 4.28, "DD-r²SCAN": 4.66, "HISS": 4.74, "r²SCAN": 3.71}, "barrier_rests_on_an_extended_curve_in": "HSE06, DD-r²SCAN, HISS and r²SCAN", "barrier_on_the_curves_eV": {"HSE06": "over 2.5", "DD-r²SCAN": "over 2.5", "HISS": "over 2.5", "r²SCAN": "over 2.5"}, "Marcus's_barrier_eV": {"HSE06": 2.43, "DD-r²SCAN": "over 2.5", "HISS": "over 2.5", "r²SCAN": 1.84}, "emitted_light_eV": {"HSE06": 3.23, "DD-r²SCAN": 3.64, "HISS": 3.65, "r²SCAN": 2.75}, "absorbed_light_that_frees_the_carrier_eV": {"HSE06": 5.36, "DD-r²SCAN": 5.75, "HISS": 5.86, "r²SCAN": 4.74}, "doubts_on_the_cross_section": "In HSE06 the capture releases over three times its relaxation energy, where one vibration gives far too little, and other routes usually take over. An attractive centre often captures much faster through its hydrogen-like states.", "direct_multiphonon_cross_section_at_300_K_cm²": {"HSE06": "under 1e-24", "DD-r²SCAN": "under 1e-24", "HISS": "under 1e-24", "r²SCAN": "under 1e-24"}, "in_HSE06": {"coupling_eV_per_u½Å": 0.044, "coupling_taken_at": "Ru_Al(-1)", "Sommerfeld_factor_at_300_K": 32.0}}, "agreement_between_methods": {"the_level_lies": {"in the gap's upper half": "HSE06, DD-r²SCAN, HISS and r²SCAN"}, "the_lower_barrier_on_the_curves_is": {"the electron's": "HSE06, DD-r²SCAN, HISS and r²SCAN"}, "the_electron's_capture_is": {"inverted": "HSE06, DD-r²SCAN, HISS and r²SCAN"}, "the_hole's_capture_is": {"inverted": "HSE06, DD-r²SCAN, HISS and r²SCAN"}, "range_of_λ_among_the_hybrids_as_percent_of_its_mean": 4}, "atoms_in_HSE06": {"orbital_that_takes_the_carrier": "By Löwdin's projections at x = 0.4 and one k-point, which can make like atoms differ, it has 60% on Ru1 (mostly d) and 12% on N4 (mostly p), and 1% on the half of the atoms that is furthest from the defect.", "bonds_and_near_distances_that_change_most_Å_from_-1_to_-2": ["N1–Ru1 2.113 → 2.215", "N2–Ru1 2.113 → 2.214", "N3–Ru1 2.116 → 2.214", "Al3–N6 1.912 → 1.995", "N5–Al2 1.954 → 1.882", "N4–Al1 1.863 → 1.816"], "columns": "atom | place at x = 0, in Å from the defect's middle | move to x = 1, in Å | moments at x = 0 and 1, in μB | Bader charges likewise", "nearest_atoms": ["Ru1 | 0.00 0.00 0.00 | 0.00 0.00 0.45 | 1.42 2.16 | 0.79 0.40", "N1 | 0.00 -2.07 -0.42 | 0.00 0.07 -0.06 | 0.09 0.08 | -2.27 -2.33", "N2 | -1.78 1.05 -0.42 | 0.05 -0.03 -0.06 | 0.09 0.08 | -2.27 -2.33", "N3 | 1.79 1.05 -0.42 | -0.05 -0.03 -0.06 | 0.09 0.08 | -2.27 -2.33", "N4 | 0.00 0.01 2.13 | 0.00 0.00 0.48 | 0.01 0.07 | -2.21 -2.36", "N5 | 0.00 0.01 -2.75 | 0.00 0.00 -0.15 | 0.00 0.01 | -2.45 -2.49", "Al1 | 1.55 0.90 2.66 | 0.02 0.01 0.06 | 0.01 0.03 | 2.48 2.48", "Al2 | 0.00 0.01 -4.70 | 0.00 0.00 -0.08 | 0.00 0.00 | 2.48 2.48", "Al3 | 0.00 0.01 5.17 | 0.00 0.00 -0.13 | 0.00 0.01 | 2.48 2.49", "N6 | 0.00 0.01 7.08 | 0.00 0.00 -0.05 | 0.00 0.00 | -2.48 -2.48"]}, "curves_in_HSE06": {"columns": "x | Q in u½Å | the cell's energy in eV above its own minimum, of Ru_Al(-1) | of Ru_Al(-2). Brackets mark a point that the curve leaves out, as one charge's electrons are changing their state there or before it, and a dash one that wasn't obtained.", "points": ["-1.16 | -6.14 | 2.662 | (4.826)", "-0.93 | -4.92 | 1.461 | (3.595)", "-0.68 | -3.60 | 0.665 | 2.569", "-0.39 | -2.06 | 0.183 | 1.681", "0.00 | 0.00 | 0.000 | 0.879", "0.20 | 1.06 | 0.038 | 0.584", "0.40 | 2.12 | 0.147 | 0.346", "0.60 | 3.19 | 0.325 | 0.164", "0.80 | 4.25 | 0.574 | 0.044", "1.00 | 5.31 | (0.846) | 0.000", "1.36 | 7.24 | (1.468) | 0.175", "1.66 | 8.81 | – | 0.644", "1.93 | 10.25 | – | 1.468", "2.17 | 11.51 | – | 2.699"]}, "host_crystal": {"primitive_cell_Å": ["3.1071 0.0000 0.0000", "-1.5536 2.6908 0.0000", "0.0000 0.0000 4.9789"], "supercell_matrix": [[-4, 0, 0], [1, -2, 2], [2, 5, 0]], "nearest_image_Å": 12.4, "means_over_directions_in_r²SCAN": {"optical_permittivity": 4.24, "static_permittivity": 8.23, "mean_longitudinal_optical_phonon_meV": 113}, "masses_of_one_band_and_valley_in_HSE06": {"electron": {"density_of_states": 0.3, "harmonic_mean": 0.3}, "hole": {"density_of_states": 1.6, "harmonic_mean": 0.64}}}, "notes_on_the_results": {"notes_with_values_in_HSE06_unless_they_name_another_method": ["In the search for starts Ru_Al(-1) had another spin within 0.1 eV, so its spin is undecided.", "At the other charge's structure Ru_Al(-1) has a lower electronic state than the one whose values are given: by 0.27 eV in HSE06 (net spin 4 μB), 0.40 eV in DD-r²SCAN (net spin 4 μB), 0.40 eV in HISS (net spin 4 μB) and 0.18 eV in r²SCAN (net spin 4 μB).", "In HSE06, DD-r²SCAN, HISS and r²SCAN the carrier changes its orbital on the defect between the minima. The curves keep to one orbital, so barriers beyond that change are less sure."]}, "run_times": ["HSE06 relaxation and search for lower electronic states in our DFT code, 3 runs (160 atoms): 20 to 33 s each on one H200.", "HSE06 in our DFT code: both charges' relaxations, the points of both curves, and the searches for lower electronic states (160 atoms): 194 s on one H200.", "HSE06 relaxation of the perfect supercell, and band edges in the primitive cell, in our DFT code (160 atoms): 16 s on one H200.", "HSE06 electron–phonon couplings with the band edges in our DFT code (160 atoms): 97 s on one H200.", "DD-r²SCAN in our DFT code: both charges' relaxations, the points of both curves, and the searches for lower electronic states (160 atoms): 266 s on one H200.", "DD-r²SCAN relaxation of the perfect supercell, and band edges in the primitive cell, in our DFT code (160 atoms): 17 s on one H200.", "HISS in our DFT code: both charges' relaxations, the points of both curves, and the searches for lower electronic states (160 atoms): 273 s on one H200.", "HISS relaxation of the perfect supercell, and band edges in the primitive cell, in our DFT code (160 atoms): 34 s on one H200.", "r²SCAN in our DFT code: both charges' relaxations, the points of both curves, and the searches for lower electronic states (160 atoms): 752 s on 32 vCPUs (AMD EPYC).", "r²SCAN relaxation of the perfect supercell, and band edges in the primitive cell, in our DFT code (160 atoms): 12 s on one H200."]}